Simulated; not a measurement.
{"formula": "Cs2Bi2SnS6", "space_group": "C2/m", "property": "electric field gradients and quadrupole couplings", "method": {"name": "r²SCAN+rVV10", "program": "dft", "known_error": "In our tests on 74 crystals, 83 quadrupole couplings of various elements lay typically 10% from the measured ones, and within 25% four times in five, though small ones can be far off."}, "notes": ["The gradients are for atoms at rest. Vzz is the tensor's principal value of largest size. A coupling is the size of eQVzz/h, for the isotope's tabulated quadrupole moment Q (Stone, IAEA, INDC(NDS)-0833, 2021, and for Bi arXiv:2503.19488). A site's number counts its element's sites in the structure's order. The gradients are calculated with harder PAW data than usual, which can change the gradients at elements other than Bi by about a tenth.", "Spin–orbit coupling is left out, which can move the gradients at and beside Bi and Sn. In our tests it moved some heavy elements' by next to nothing, and Bi's in Bi₂Se₃ by over half.", "The remaining notes are on the crystal's structure and ground state.", "Without spin–orbit coupling, the gap in r²SCAN+rVV10 of a compound of Pb, Bi or Po can be far wider than the real one, as it is in PbTe and Bi₂Te₃.", "With spin–orbit coupling a gap in r²SCAN+rVV10 is usually too narrow, so it needn't be nearer the real one than the gap without."], "values": {"sites": {"Cs": {"Vzz_1e21_V_per_m2": -13.3, "asymmetry": 0.27, "isotope": "133Cs", "quadrupole_coupling_size_MHz": 1.1, "highest_NQR_line_MHz": 0.234}, "Bi": {"Vzz_1e21_V_per_m2": 3.52, "asymmetry": 0.59, "Vzz_axis": "along c", "isotope": "209Bi", "quadrupole_coupling_size_MHz": 35.9, "highest_NQR_line_MHz": 5.81}, "Sn": {"Vzz_1e21_V_per_m2": -2.4, "asymmetry": 0.27}, "S1": {"Vzz_1e21_V_per_m2": 5.85, "asymmetry": 0.23, "isotope": "33S", "quadrupole_coupling_size_MHz": 9.81, "highest_NQR_line_MHz": 4.95}, "S2": {"Vzz_1e21_V_per_m2": 4.69, "asymmetry": 0.31, "isotope": "33S", "quadrupole_coupling_size_MHz": 7.87, "highest_NQR_line_MHz": 4.0}}}, "structure": {"cell": {"a": 6.925, "b": 11.907, "c": 8.588, "beta": 107.04}, "sites": [["Cs", "4g", 0, 0.1744, 0], ["Bi", "4h", 0, 0.3322, 0.5], ["Sn", "2c", 0, 0, 0.5], ["S", "4i", 0.2378, 0, 0.3189], ["S", "8j", 0.2212, 0.1529, 0.6839]], "relaxed_in": "r²SCAN+rVV10", "starting_structure": "a calculated one from the Alexandria database"}, "ground_state": {"method": "r²SCAN+rVV10", "program": "dft", "energy_above_hull_meV_per_atom": 19, "magnetic_order": "none"}, "notes_on_the_results": {"notes": ["By Löwdin's projections, Bi's p orbital along the axis of Vzz holds 0.71 electrons, and the two across it 0.72 each on average. These counts move charge from anions to cations, so they compare only between sites with like neighbours, and to about 0.03 electron. In our tests an imbalance of under 0.2 electron followed the gradient poorly."]}, "run_times": {"this_property": ["r²SCAN+rVV10 single point with electric field gradients (11 atoms, 135 k-points, 800 eV cutoff): 44 s on 16 vCPUs (Intel Xeon).", "r²SCAN+rVV10 single point (11 atoms, 135 k-points): 11 s on 16 vCPUs (Intel Xeon).", "Together these used 15 vCPU-minutes."]}}